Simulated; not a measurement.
{"formula": "CuMg2Nb2O8", "space_group": "C2/c", "property": "refractive index and optical absorption", "method": {"name": "r²SCAN by independent particles, moved to HSE06's gap, without excitons, local fields, phonons or spin–orbit coupling", "program": "dft", "known_error": "We have no test on magnets, and in our tests on 54 other crystals with direct gaps over 1.2 eV, it missed the refractive index measured below the gap by 3% on average."}, "notes": ["The onsets share the error of HSE06's gap. In our tests on nine magnetic oxides of copper, HSE06's gap was always wider than the measured one, by 1.4 eV on average.", "The remaining notes are on the crystal's structure and ground state.", "r²SCAN can choose the wrong magnetic order, or give one to a crystal that really has none."], "caution": "Some of these results are doubtful; see the notes after them.", "values": {"refractive_index_at_long_wavelengths": 2.01, "electronic_permittivity": 4.05, "refractive_index_at_589_nm": 2.05, "refractive_index_at_589_nm_by_polarisation": {"along b": 2.01, "at 30° from a": 2.04, "at 31° from c": 2.12}, "birefringence_at_long_wavelengths": 0.1, "birefringence_at_589_nm": 0.109, "abbe_number": 33, "onset_of_direct_absorption_at_1_per_μm_eV": 3.38, "onset_above_band_gap_eV": 0.04, "onset_of_direct_absorption_at_10_per_μm_eV": 5.19, "direct_absorption_at_589_nm_per_μm": 0, "efficiency_of_an_ideal_solar_cell_0.5_μm_thick_by_direct_absorption_percent": 1.5}, "structure": {"cell": {"a": 18.867, "b": 5.985, "c": 5.091, "beta": 91.04}, "sites": [["Cu", "4e", 0, 0.1516, 0.25], ["Mg", "8f", 0.2292, 0.1402, 0.2465], ["Nb", "8f", 0.1151, 0.3326, 0.7347], ["O", "8f", 0.0571, 0.1326, 0.5621], ["O", "8f", 0.0713, 0.3888, 0.0688], ["O", "8f", 0.1877, 0.3973, 0.4515], ["O", "8f", 0.1901, 0.1449, 0.8792]], "relaxed_in": "r²SCAN", "starting_structure": "a calculated one from the Alexandria database"}, "ground_state": {"method": "r²SCAN", "program": "dft", "energy_above_hull_meV_per_atom": 61, "magnetic_order": "ferromagnetic", "kind_of_order_is_decided_in_this_method": false}, "notes_on_the_results": {"notes": ["Every transition is moved up by 2.49 eV, which makes the least direct gap 3.37 eV, as in HSE06. The band gap in HSE06 is 3.34 eV, and without phonons nothing is absorbed between the two.", "The transition across r²SCAN's least direct gap, at Γ, is weak: its Kane energy 2|p|²/m is 0.05 eV, as a mean over polarisations. No transition at that point up to 3.0 eV higher has a mean Kane energy of 1 eV.", "Some polarisation reaches 1 per μm at 3.37 eV, and at 3.74 eV all of them do, a spread of 0.37 eV. The first polarisation lies nearly perpendicular to the ab plane and the last at 23° from c, 26° apart. In between, the strongest absorption falls back to 1.6 per μm, at 3.66 eV.", "Up to 10 eV, the mean ε₂, smoothed by 0.1 eV, has a peak of 5.4 at 8.2 eV.", "The shift exceeds the gap that it corrects, so the strength of the absorption near the edge is uncertain. Where that absorption is strong, the index is uncertain too, even at long wavelengths. In a magnet one shift for all transitions is crude, and those within an ion's own shell, which colour many such crystals, are missing.", "The remaining notes are on the crystal's structure and ground state.", "The magnetic order is undecided, since the lowest states are too close to rank with confidence.", "Without a U, the gap in r²SCAN of a compound with moments on an open d shell can be several times too narrow."]}, "run_times": {"this_property": ["HSE06 single point with band energies (26 atoms, 24 k-points, bands at 4 k-points, spin-polarised): 78 s on 16 vCPUs (AMD EPYC).", "r²SCAN single point with independent-particle optics (26 atoms, 128 k-points, 32-point k-mesh for the optics, 202 bands, k·p interpolation between the k-points, spin-polarised): 64 s on 16 vCPUs (AMD EPYC).", "r²SCAN single point with independent-particle optics (26 atoms, 128 k-points, 1 k-point for the optics, 53 empty bands, spin-polarised): 66 s on 16 vCPUs (AMD EPYC).", "Together these used 55 vCPU-minutes."]}}